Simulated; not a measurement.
{"formula": "Ta3S4", "space_group": "P6_3/m", "property": "electric field gradients and quadrupole couplings", "method": {"name": "r²SCAN", "program": "dft", "known_error": "In our tests on 74 crystals, 83 quadrupole couplings of various elements lay typically 10% from the measured ones, and within 25% four times in five, though small ones can be far off."}, "notes": ["The gradients are for atoms at rest. Vzz is the tensor's principal value of largest size. A coupling is the size of eQVzz/h, for the isotope's tabulated quadrupole moment Q (Stone, IAEA, INDC(NDS)-0833, 2021). A site's number counts its element's sites in the structure's order.", "Spin–orbit coupling is left out, which can move the gradients at and beside Ta. In our tests it moved some heavy elements' by next to nothing, and Bi's in Bi₂Se₃ by over half."], "caution": "Some of these results are doubtful; see the notes after them.", "structure": {"cell": {"a": 9.634, "c": 3.34}, "sites": [["Ta", "6h", 0.4846, 0.1099, 0.25], ["S", "2c", "1/3", "2/3", 0.25], ["S", "6h", 0.3461, 0.2851, 0.25]], "relaxed_in": "r²SCAN", "starting_structure": "a calculated one from the Open Quantum Materials Database"}, "values": {"sites": {"Ta": {"Vzz_1e21_V_per_m2": -8.02, "asymmetry": 0.17, "isotope": "181Ta", "quadrupole_coupling_size_MHz": 615, "highest_NQR_line_MHz": 131}, "S1": {"Vzz_1e21_V_per_m2": 1.25, "asymmetry": 0.0, "Vzz_axis": "along c", "isotope": "33S", "quadrupole_coupling_size_MHz": 2.1, "highest_NQR_line_MHz": 1.05}, "S2": {"Vzz_1e21_V_per_m2": 1.72, "asymmetry": 0.58, "Vzz_axis": "at right angles to c", "isotope": "33S", "quadrupole_coupling_size_MHz": 2.89, "highest_NQR_line_MHz": 1.53}}}, "ground_state": {"method": "r²SCAN", "program": "dft", "energy_above_hull_meV_per_atom": 21, "magnetic_order": "none"}, "notes_on_the_results": {"notes": ["By Löwdin's projections, S1's p orbital along the axis of Vzz holds 1.51 electrons, and the two across it 1.54 each on average; S2's p orbital along the axis of Vzz holds 1.49 electrons, and the two across it 1.49 each on average. These counts move charge from anions to cations, so they compare only between sites with like neighbours, and to about 0.03 electron. In our tests an imbalance of under 0.2 electron followed the gradient poorly.", "At Ta, a coarser mesh of k-points may change the gradient by up to a quarter, or by 0.04 × 10²¹ V/m² where it is small."]}, "run_times": {"this_property": ["r²SCAN single point with electric field gradients (14 atoms, 931 k-points): 8 s on 16 vCPUs (AMD EPYC).", "r²SCAN single point with electric field gradients (14 atoms, 375 k-points): 13 s on 4 vCPUs (AMD EPYC).", "r²SCAN single point (14 atoms, 375 k-points): 24 s on 4 vCPUs (AMD EPYC).", "Together these used 4.6 vCPU-minutes."]}}